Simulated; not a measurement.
{"formula": "HgInVI6", "space_group": "P312", "property": "magnetic ground state among collinear orders", "method": {"name": "r²SCAN+U+rVV10 (U = 1 eV on V)", "program": "dft", "known_error": "On oxides and halides with a U in our tests, it told rightly whether a magnet has a net moment or is an antiferromagnet in 158 of 184, missed measured ordered moments by 0.3 μB on average, and gave an order to 10 of 11 that really have none. Its competing phases and elements may have used any of our builds. Put on one zero, their energies agreed within 0.13 meV per atom in nine of ten, but about one magnetic run in fifty ended in another state."}, "notes": ["The moments are spins alone, and a site's is that within a sphere whose radius is about 0.4 of its atom's shortest bond.", "The values with spin–orbit coupling rest on a further run, with no atom moved and the spins started along c. All the others leave it out."], "caution": "Some of these results are doubtful; see the notes after them.", "values": {"magnetic_order": "antiferromagnetic", "kind_of_order_is_decided_in_this_method": false, "net_moment_μB_per_formula_unit": 0.0, "site_moments_μB": {"Hg": [0.04, -0.04], "V": [2.64, -2.64]}, "with_spin_orbit": {"sizes_of_spin_moments_μB": {"V": 2.64}}, "without_it_on_the_same_k_points": {"sizes_of_spin_moments_μB": {"V": 2.64}}, "list_of_orders": [{"order": "the ground state's order (spins opposed in all of the V–V pairs at 7.03 Å and 2/3 at 7.35 Å)", "energy_meV_per_magnetic_atom": -5.7}, {"order": "spins opposed in none of the V–V pairs at 7.03 Å and 2/3 at 7.35 Å", "energy_meV_per_magnetic_atom": -1.5}, {"order": "parallel spins", "energy_meV_per_magnetic_atom": 0}, {"order": "spins opposed in all of the V–V pairs at 7.03 Å and none at 7.35 Å", "energy_meV_per_magnetic_atom": 5.7}]}, "structure": {"cell": {"a": 7.353, "c": 7.021}, "sites": [["Hg", "1a", 0, 0, 0], ["In", "1d", "1/3", "2/3", 0.5], ["V", "1f", "2/3", "1/3", 0.5], ["I", "6l", 0.3597, 0.0079, 0.2641]], "relaxed_in": "r²SCAN+U+rVV10 (U = 1 eV on V)", "starting_structure": "a calculated one from the Alexandria database"}, "ground_state": {"method": "r²SCAN+U+rVV10", "program": "dft", "energy_above_hull_meV_per_atom": 103}, "notes_on_the_results": {"notes": ["By their coarse meshes of k-points, the list's energies can be several meV off.", "The crystal's relaxation moved far from the starting structure.", "The crystal's strongest bonds, judged by their lengths, formed layers before its relaxation, and now form a three-dimensional network.", "The magnetic order is undecided, since the lowest states are too close to rank with confidence. One of them has a net moment of 2.7 μB per formula unit, and the values are for another. Spins are opposed in all of the V–V pairs at 7.02 Å and in 2/3 at 7.35 Å. The spins form alternating (101) layers, 4.7 Å apart. With its spins parallel, the net moment is 2.65 μB per formula unit, which counts the spin outside the spheres too.", "This is the lowest state found from nine collinear starts. The list's distances and energies, per V, are from rougher runs with fewer k-points, on the structure relaxed from parallel spins. With the two compared states relaxed and with the full k-points, this state lies 0.9 meV per V below parallel spins. The list leaves out the state without moments, which lies at +2384.", "In its magnetic order, a distortion strains the crystal by up to 0.2% and shifts atoms by up to 0.01 Å, which is averaged out in the structure that is given.", "The electrons with a U may settle in several states, and this is the lowest that a search found in this cell. A run that starts from free atoms' orbitals, with high parallel spins, ends instead in another metallic state. That lies 29 meV per atom above the lowest state that a search of the orbitals finds, with both on a starting guess that a learned potential had relaxed and DFT hadn't.", "The crystal comes out as a metal with its U, which suits insulators: a U favours moments, and an order of charges or orbitals that would open a gap can be missed."]}}